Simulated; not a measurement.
{"formula": "MnZrF6", "space_group": "R-3", "property": "effective masses", "method": {"name": "r²SCAN+U without spin–orbit coupling or phonons, as the bare bands' conductivity masses, averaged over each edge's carriers at 300 K", "program": "The DFT code and BoltzTraP2 26.3.1"}, "notes": ["A carrier's mass is the harmonic mean over directions.", "The distance to the next band is the least at one k-point, among the states within 0.1 eV of the edge.", "The moments are held in their order, which a real crystal may have lost at 300 K. Another order, even of nearly the same energy, can halve or double a heavy mass.", "Values are capped at 50 mₑ. A heavier mass is only rough, and the interpolation's noise can make it far too light.", "These masses can depend strongly on the U, and with the same U two codes differed by a quarter in one of our tests. Real carriers in such a crystal may hop as small polarons, which are left out.", "The remaining notes are on the crystal's structure and ground state.", "In our tests on five chlorides and bromides, the gap in r²SCAN with a U was up to 1.5 eV too narrow. We have tested no fluoride, whose gap may be several eV too narrow.", "r²SCAN+U can choose the wrong magnetic order, or give one to a crystal that really has none."], "caution": "Some of these results are doubtful; see the notes after them.", "structure": {"cell": {"a": 5.638, "c": 14.337}, "sites": [["Mn", "3a", 0, 0, 0], ["Zr", "3b", 0, 0, 0.5], ["F", "18f", 0.0079, 0.4286, 0.2479]], "relaxed_in": "r²SCAN+U (U = 1.7 eV on Mn)", "starting_structure": "a guess, made by putting other elements into another crystal's structure, and relaxing or resizing it with learned potentials"}, "values": {"electron_mass_mₑ": 26, "electron_masses_by_direction_mₑ": {"in the ab plane": 22, "along c": 48}, "electron_density_of_states_mass_mₑ": 35, "effective_density_of_conduction_states_at_300_K_per_cm3": 5.2e+21, "distance_to_the_next_conduction_band_of_its_spin_eV": 0.0, "hole_mass_mₑ": 24, "hole_masses_by_direction_mₑ": {"in the ab plane": 16, "along c": "over 50"}, "hole_density_of_states_mass_mₑ": 23, "effective_density_of_valence_states_at_300_K_per_cm3": 2.7e+21, "distance_to_the_next_valence_band_of_its_spin_eV": 0.01}, "ground_state": {"method": "r²SCAN+U", "program": "dft", "energy_above_hull_meV_per_atom": 16, "magnetic_order": "antiferromagnetic"}, "notes_on_the_results": {"notes": ["Holes: 16.3 mₑ in the ab plane and 1400 along c, with a harmonic mean of 24.3. Their density-of-states mass, with all bands and valleys, is 22.7 mₑ. At the edge's own wavevector, the next band of its spin lies 0.11 eV lower. Among the states within 0.1 eV of the edge, that vertical distance falls to about 0.01 eV.", "The magnetic cell is twice as large as the crystal's primitive cell. That folds the bands, so the next band can be the same one, brought from another wavevector.", "The remaining notes are on the crystal's structure and ground state.", "The crystal lies 16 meV per atom above another structure of this formula, one from our own calculations in space group C2/m."], "on_the_method": {"known_error": "We have no test on magnets or on bands as narrow as its electrons' and holes', whose masses depend strongly on the functional and the U, and whose real carriers often hop as small polarons."}}, "run_times": {"this_property": ["r²SCAN+U single point with band energies, 5 runs (16 atoms, 196 k-points, spin-polarised): from 16 s (bands at 88 k-points) to 45 s (bands at 320 k-points) on 16 vCPUs, summing to 2.5 min.", "BoltzTraP2, band interpolation and Boltzmann transport (16 atoms, 16 bands, 90 irreducible k-points): 7 s on 4 vCPUs (AMD EPYC).", "Together these used 40 vCPU-minutes."]}}